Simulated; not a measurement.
{"material": "amorphous Sc₀.₇Er₀.₃O₁.₅ on GaN", "family": "amorphous insulators on GaN and silicon carbide", "design": {"channel": "GaN", "host": "Sc", "guest": "Er", "share": 0.3, "nitrogen": 0}, "what": "one periodic stack of amorphous Sc₀.₇Er₀.₃O₁.₅ and GaN(0001), with two interfaces", "formula": "Er13Ga120Sc31H18N120O75", "method": "Quenched from the melt with the learned potential PET-MAD, and partly relaxed in r²SCAN (our DFT code) with the channel's inner planes held. The barriers use this stack's line-up, HSE06 edges for the channel, and dielectric-dependent PBE0 edges for the vibrating glass. The channel is two mirrored halves, whose backs are capped with hydrogen and face each other across a gap.", "check_against_measurements": {"summary": "Barriers for holes were compared with 18 photoemission values from three groups, mostly of simple oxides on GaN. A change of insulator within one group's values was 0.63 eV off, against 1.03 eV for predicting no change, but among the metal oxides alone it was hardly better than predicting no change. Barriers for electrons failed the same check (1.6 eV off, no better than no change), and oxynitrides, the interface's own dipole and the other properties are unchecked.", "properties": {"barrier for holes": {"bar": "missed, with an error in a change of 0.63 eV, where 0.5 was allowed and predicting no change gives 1.03", "least_change_taken_as_resolved": "0.65 eV"}}, "failed": {"barrier for electrons": "an error in a change of 1.63 eV, against a bar of 0.50 and 1.60 for predicting no change"}}, "known_limit": "Against 12 measured cases on GaN and SiC, ten of this method's conduction edges were within about 0.8 eV, as often high as low. MgO's was about 3 eV too low, and that of an oxide of Al and Ti 1.5 eV too high. So a change in the barrier for electrons between insulators was no better than predicting none. Where our DFT code holds a lanthanide's 4f shell in the core, it uses pslibrary's PAW files with an added f projector. That projector was set by agreement with VASP, so a repeat in VASP isn't wholly independent.", "caveats": ["The learned potential treated Er as Y. DFT has Er with its 4f shell in the core, so the edges leave out any 4f levels.", "By our own rule, a cell is partly crystallised if its cations' strongest Bragg peak is over half a perfect crystal's. Glassy ones have 0.15 to 0.4 of it, and some lie between.", "The hybrid's gaps of these glasses can miss those of real films by about 2 eV either way. Silica's is 9.9 eV against a measured 8.9 (Afanas'ev and Stesmans, 2000), and MgO's barriers on GaN are 2.3 eV for holes and 0.1 for electrons, against a measured 1.2 and 2.8 (Supardan and colleagues, 2019)."], "quench_ps": 13.8, "partly_crystallised": false, "strongest_bragg_peak_of_the_cations": 0.3, "barriers_ev": {"electrons": 2.069, "holes": 0.639}, "r2scan_gap_at_one_k_point_ev": 2.212, "largest_force_left_ev_angstrom": 0.076, "structure_from_learned_potential": {"lattice_angstrom": [[9.567, 5.524, 0.0], [-9.567, 5.524, 0.0], [0.0, 0.0, 47.237]], "sites_fractional": [["Ga", 0.9941, 0.5025, 0.5964], ["Ga", 0.1635, 0.8347, 0.5868], ["Ga", 0.9965, 0.0037, 0.5943], ["Ga", 0.1616, 0.3331, 0.5942], ["Ga", 0.331, 0.6694, 0.5935], ["Ga", 0.3296, 0.1707, 0.5942], ["Ga", 0.4979, 0.5028, 0.5939], ["Ga", 0.663, 0.8361, 0.5939], ["Ga", 0.5013, 0.0075, 0.5937], ["Ga", 0.6647, 0.3379, 0.5943], ["Ga", 0.8269, 0.6661, 0.5959], ["Ga", 0.8308, 0.1706, 0.5944], ["N", 0.1619, 0.6666, 0.5803], ["N", 0.3308, 0.0033, 0.5804], ["N", 0.1629, 0.1677, 0.5799], ["N", 0.3296, 0.5009, 0.5805], ["N", 0.4973, 0.8375, 0.5802], ["N", 0.497, 0.3353, 0.5802], ["N", 0.6642, 0.6699, 0.5804], ["N", 0.8301, 0.0028, 0.5804], ["N", 0.6665, 0.1725, 0.5799], ["N", 0.831, 0.5039, 0.5806], ["N", 0.995, 0.8342, 0.5812], ["N", 0.9975, 0.338, 0.5809], ["Ga", 0.1657, 0.6643, 0.5385], ["Ga", 0.3351, 0.0023, 0.5383], ["Ga", 0.1663, 0.1671, 0.5391], ["Ga", 0.3329, 0.4995, 0.5392], ["Ga", 0.5001, 0.8339, 0.5391], ["Ga", 0.5002, 0.3339, 0.5391], ["Ga", 0.6664, 0.667, 0.5393], ["Ga", 0.8327, 0.0006, 0.5392], ["Ga", 0.6675, 0.168, 0.539], ["Ga", 0.8332, 0.5004, 0.5396], ["Ga", 0.9969, 0.8331, 0.5387], ["Ga", 0.9996, 0.3339, 0.5396], ["N", 0.0, 0.5, 0.5254], ["N", 0.1667, 0.8333, 0.5254], ["N", 0.0, 0.0, 0.5254], ["N", 0.1667, 0.3333, 0.5254], ["N", 0.3333, 0.6667, 0.5254], ["N", 0.3333, 0.1667, 0.5254], ["N", 0.5, 0.5, 0.5254], ["N", 0.6667, 0.8333, 0.5254], ["N", 0.5, 0.0, 0.5254], ["N", 0.6667, 0.3333, 0.5254], ["N", 0.8333, 0.6667, 0.5254], ["N", 0.8333, 0.1667, 0.5254], ["Ga", 0.0, 0.5, 0.484], ["Ga", 0.1667, 0.8333, 0.484], ["Ga", 0.0, 0.0, 0.484], ["Ga", 0.1667, 0.3333, 0.484], ["Ga", 0.3333, 0.6667, 0.484], ["Ga", 0.3333, 0.1667, 0.484], ["Ga", 0.5, 0.5, 0.484], ["Ga", 0.6667, 0.8333, 0.484], ["Ga", 0.5, 0.0, 0.484], ["Ga", 0.6667, 0.3333, 0.484], ["Ga", 0.8333, 0.6667, 0.484], ["Ga", 0.8333, 0.1667, 0.484], ["N", 0.1667, 0.6667, 0.4705], ["N", 0.3333, 1.0, 0.4705], ["N", 0.1667, 0.1667, 0.4705], ["N", 0.3333, 0.5, 0.4705], ["N", 0.5, 0.8333, 0.4705], ["N", 0.5, 0.3333, 0.4705], ["N", 0.6667, 0.6667, 0.4705], ["N", 0.8333, 1.0, 0.4705], ["N", 0.6667, 0.1667, 0.4705], ["N", 0.8333, 0.5, 0.4705], ["N", 0.0, 0.8333, 0.4705], ["N", 1.0, 0.3333, 0.4705], ["Ga", 0.1667, 0.6667, 0.429], ["Ga", 0.3333, 1.0, 0.429], ["Ga", 0.1667, 0.1667, 0.429], ["Ga", 0.3333, 0.5, 0.429], ["Ga", 0.5, 0.8333, 0.429], ["Ga", 0.5, 0.3333, 0.429], ["Ga", 0.6667, 0.6667, 0.429], ["Ga", 0.8333, 1.0, 0.429], ["Ga", 0.6667, 0.1667, 0.429], ["Ga", 0.8333, 0.5, 0.429], ["Ga", 0.0, 0.8333, 0.429], ["Ga", 1.0, 0.3333, 0.429], ["N", 0.0, 0.5, 0.4155], ["N", 0.1667, 0.8333, 0.4155], ["N", 0.0, 0.0, 0.4155], ["N", 0.1667, 0.3333, 0.4155], ["N", 0.3333, 0.6667, 0.4155], ["N", 0.3333, 0.1667, 0.4155], ["N", 0.5, 0.5, 0.4155], ["N", 0.6667, 0.8333, 0.4155], ["N", 0.5, 0.0, 0.4155], ["N", 0.6667, 0.3333, 0.4155], ["N", 0.8333, 0.6667, 0.4155], ["N", 0.8333, 0.1667, 0.4155], ["Ga", 0.0, 0.5, 0.3741], ["Ga", 0.1667, 0.8333, 0.3741], ["Ga", 0.0, 0.0, 0.3741], ["Ga", 0.1667, 0.3333, 0.3741], ["Ga", 0.3333, 0.6667, 0.3741], ["Ga", 0.3333, 0.1667, 0.3741], ["Ga", 0.5, 0.5, 0.3741], ["Ga", 0.6667, 0.8333, 0.3741], ["Ga", 0.5, 0.0, 0.3741], ["Ga", 0.6667, 0.3333, 0.3741], ["Ga", 0.8333, 0.6667, 0.3741], ["Ga", 0.8333, 0.1667, 0.3741], ["N", 0.1667, 0.6667, 0.3605], ["N", 0.3333, 1.0, 0.3605], ["N", 0.1667, 0.1667, 0.3605], ["N", 0.3333, 0.5, 0.3605], ["N", 0.5, 0.8333, 0.3605], ["N", 0.5, 0.3333, 0.3605], ["N", 0.6667, 0.6667, 0.3605], ["N", 0.8333, 1.0, 0.3605], ["N", 0.6667, 0.1667, 0.3605], ["N", 0.8333, 0.5, 0.3605], ["N", 0.0, 0.8333, 0.3605], ["N", 1.0, 0.3333, 0.3605], ["H", 0.3333, 1.0, 0.3389], ["H", 0.1667, 0.1667, 0.3389], ["H", 0.3333, 0.5, 0.3389], ["H", 0.5, 0.8333, 0.3389], ["H", 0.6667, 0.6667, 0.3389], ["H", 0.6667, 0.1667, 0.3389], ["H", 0.8333, 0.5, 0.3389], ["H", 0.0, 0.8333, 0.3389], ["H", 1.0, 0.3333, 0.3389], ["Ga", 0.0016, 0.5003, 0.0072], ["Ga", 0.1699, 0.8352, 0.9977], ["Ga", 0.0042, 0.0011, 0.9982], ["Ga", 0.1712, 0.3319, 0.0029], ["Ga", 0.3367, 0.6639, 0.998], ["Ga", 0.3356, 0.1659, 0.9984], ["Ga", 0.5025, 0.5016, 0.0032], ["Ga", 0.6693, 0.8337, 0.9998], ["Ga", 0.4983, 0.9976, 0.0015], ["Ga", 0.6652, 0.3337, 0.9996], ["Ga", 0.8315, 0.6677, 0.9995], ["Ga", 0.8366, 0.1675, 0.9994], ["N", 0.1707, 0.6673, 0.0123], ["N", 0.3337, 0.999, 0.0139], ["N", 0.1677, 0.1633, 0.0139], ["N", 0.3341, 0.5016, 0.0148], ["N", 0.4996, 0.8301, 0.0133], ["N", 0.5009, 0.3315, 0.014], ["N", 0.669, 0.6696, 0.0149], ["N", 0.8378, 0.0025, 0.0126], ["N", 0.6699, 0.1687, 0.0128], ["N", 0.8333, 0.5001, 0.0132], ["N", 0.0007, 0.8327, 0.0123], ["N", 0.0011, 0.3325, 0.0141], ["Ga", 0.1699, 0.6696, 0.0551], ["Ga", 0.3332, 0.0003, 0.0548], ["Ga", 0.1669, 0.1649, 0.055], ["Ga", 0.3337, 0.5011, 0.0556], ["Ga", 0.5002, 0.8325, 0.0547], ["Ga", 0.4993, 0.3319, 0.0551], ["Ga", 0.6673, 0.6678, 0.0555], ["Ga", 0.8344, 0.0, 0.0544], ["Ga", 0.6672, 0.167, 0.0547], ["Ga", 0.8313, 0.5001, 0.0556], ["Ga", 0.0005, 0.8338, 0.0541], ["Ga", 0.9997, 0.3314, 0.056], ["N", 0.0, 0.5, 0.0685], ["N", 0.1667, 0.8333, 0.0685], ["N", 0.0, 0.0, 0.0685], ["N", 0.1667, 0.3333, 0.0685], ["N", 0.3333, 0.6667, 0.0685], ["N", 0.3333, 0.1667, 0.0685], ["N", 0.5, 0.5, 0.0685], ["N", 0.6667, 0.8333, 0.0685], ["N", 0.5, 0.0, 0.0685], ["N", 0.6667, 0.3333, 0.0685], ["N", 0.8333, 0.6667, 0.0685], ["N", 0.8333, 0.1667, 0.0685], ["Ga", 0.0, 0.5, 0.11], ["Ga", 0.1667, 0.8333, 0.11], ["Ga", 0.0, 0.0, 0.11], ["Ga", 0.1667, 0.3333, 0.11], ["Ga", 0.3333, 0.6667, 0.11], ["Ga", 0.3333, 0.1667, 0.11], ["Ga", 0.5, 0.5, 0.11], ["Ga", 0.6667, 0.8333, 0.11], ["Ga", 0.5, 0.0, 0.11], ["Ga", 0.6667, 0.3333, 0.11], ["Ga", 0.8333, 0.6667, 0.11], ["Ga", 0.8333, 0.1667, 0.11], ["N", 0.1667, 0.6667, 0.1235], ["N", 0.3333, 1.0, 0.1235], ["N", 0.1667, 0.1667, 0.1235], ["N", 0.3333, 0.5, 0.1235], ["N", 0.5, 0.8333, 0.1235], ["N", 0.5, 0.3333, 0.1235], ["N", 0.6667, 0.6667, 0.1235], ["N", 0.8333, 1.0, 0.1235], ["N", 0.6667, 0.1667, 0.1235], ["N", 0.8333, 0.5, 0.1235], ["N", 0.0, 0.8333, 0.1235], ["N", 1.0, 0.3333, 0.1235], ["Ga", 0.1667, 0.6667, 0.1649], ["Ga", 0.3333, 1.0, 0.1649], ["Ga", 0.1667, 0.1667, 0.1649], ["Ga", 0.3333, 0.5, 0.1649], ["Ga", 0.5, 0.8333, 0.1649], ["Ga", 0.5, 0.3333, 0.1649], ["Ga", 0.6667, 0.6667, 0.1649], ["Ga", 0.8333, 1.0, 0.1649], ["Ga", 0.6667, 0.1667, 0.1649], ["Ga", 0.8333, 0.5, 0.1649], ["Ga", 0.0, 0.8333, 0.1649], ["Ga", 1.0, 0.3333, 0.1649], ["N", 0.0, 0.5, 0.1785], ["N", 0.1667, 0.8333, 0.1785], ["N", 0.0, 0.0, 0.1785], ["N", 0.1667, 0.3333, 0.1785], ["N", 0.3333, 0.6667, 0.1785], ["N", 0.3333, 0.1667, 0.1785], ["N", 0.5, 0.5, 0.1785], ["N", 0.6667, 0.8333, 0.1785], ["N", 0.5, 0.0, 0.1785], ["N", 0.6667, 0.3333, 0.1785], ["N", 0.8333, 0.6667, 0.1785], ["N", 0.8333, 0.1667, 0.1785], ["Ga", 0.0, 0.5, 0.2199], ["Ga", 0.1667, 0.8333, 0.2199], ["Ga", 0.0, 0.0, 0.2199], ["Ga", 0.1667, 0.3333, 0.2199], ["Ga", 0.3333, 0.6667, 0.2199], ["Ga", 0.3333, 0.1667, 0.2199], ["Ga", 0.5, 0.5, 0.2199], ["Ga", 0.6667, 0.8333, 0.2199], ["Ga", 0.5, 0.0, 0.2199], ["Ga", 0.6667, 0.3333, 0.2199], ["Ga", 0.8333, 0.6667, 0.2199], ["Ga", 0.8333, 0.1667, 0.2199], ["N", 0.1667, 0.6667, 0.2335], ["N", 0.3333, 1.0, 0.2335], ["N", 0.1667, 0.1667, 0.2335], ["N", 0.3333, 0.5, 0.2335], ["N", 0.5, 0.8333, 0.2335], ["N", 0.5, 0.3333, 0.2335], ["N", 0.6667, 0.6667, 0.2335], ["N", 0.8333, 1.0, 0.2335], ["N", 0.6667, 0.1667, 0.2335], ["N", 0.8333, 0.5, 0.2335], ["N", 0.0, 0.8333, 0.2335], ["N", 1.0, 0.3333, 0.2335], ["H", 0.3333, 1.0, 0.2551], ["H", 0.1667, 0.1667, 0.2551], ["H", 0.3333, 0.5, 0.2551], ["H", 0.5, 0.8333, 0.2551], ["H", 0.6667, 0.6667, 0.2551], ["H", 0.6667, 0.1667, 0.2551], ["H", 0.8333, 0.5, 0.2551], ["H", 0.0, 0.8333, 0.2551], ["H", 1.0, 0.3333, 0.2551], ["O", 0.1295, 0.0206, 0.7468], ["Sc", 0.5515, 0.4319, 0.7216], ["Sc", 0.5294, 0.4129, 0.8134], ["O", 0.155, 0.3268, 0.6335], ["O", 0.2943, 0.6771, 0.7482], ["O", 0.3442, 0.8285, 0.6968], ["O", 0.8646, 0.9637, 0.7401], ["O", 0.155, 0.3296, 0.7506], ["O", 0.3967, 0.6409, 0.8624], ["O", 0.6732, 0.3872, 0.7435], ["O", 0.8228, 0.354, 0.6794], ["Sc", 0.5279, 0.7684, 0.8314], ["O", 0.221, 0.1209, 0.8998], ["Sc", 0.6687, 0.6788, 0.6588], ["O", 0.3187, 0.3231, 0.6815], ["O", 0.1861, 0.3881, 0.9085], ["O", 0.9192, 0.043, 0.8986], ["O", 0.641, 0.5032, 0.6818], ["O", 0.964, 0.6362, 0.8022], ["Sc", 0.3157, 0.31, 0.883], ["Er", 0.4771, 0.8535, 0.6572], ["O", 0.6896, 0.5697, 0.7908], ["O", 0.5191, 0.0003, 0.9627], ["O", 0.9841, 0.5078, 0.6348], ["Er", 0.828, 0.8174, 0.932], ["Sc", 0.7817, 0.1445, 0.8172], ["O", 0.1669, 0.0384, 0.6913], ["Sc", 0.8895, 0.4592, 0.8325], ["O", 0.1714, 0.4997, 0.6887], ["Sc", 0.827, 0.5462, 0.7643], ["O", 0.4992, 0.4996, 0.9648], ["O", 0.7816, 0.5434, 0.85], ["O", 0.47, 0.3846, 0.8552], ["Sc", 0.7666, 0.0455, 0.7195], ["O", 0.484, 0.7269, 0.7901], ["O", 0.8127, 0.6602, 0.6344], ["Er", 0.3241, 0.5044, 0.658], ["Sc", 0.6355, 0.4844, 0.9402], ["O", 0.85, 0.1925, 0.9594], ["O", 0.8623, 0.2815, 0.8484], ["O", 0.8179, 0.6873, 0.7402], ["O", 0.8181, 0.3408, 0.7934], ["O", 0.5909, 0.8744, 0.7376], ["O", 0.6728, 0.9677, 0.8436], ["Er", 0.9583, 0.8583, 0.7108], ["O", 0.1745, 0.3345, 0.9643], ["O", 0.6519, 0.6961, 0.8362], ["O", 0.5142, 0.1961, 0.6811], ["O", 0.5075, 0.2436, 0.795], ["Sc", 0.4611, 0.8888, 0.7702], ["O", 0.0111, 0.0083, 0.9574], ["Er", 0.362, 0.0463, 0.7072], ["O", 0.0211, 0.8513, 0.9079], ["Sc", 0.6673, 0.1657, 0.9446], ["Sc", 0.3341, 0.4737, 0.9417], ["O", 0.6626, 0.8398, 0.6333], ["O", 0.6312, 0.0511, 0.9104], ["O", 0.5119, 0.0282, 0.632], ["Sc", 0.4425, 0.7155, 0.7175], ["O", 0.326, 0.155, 0.9603], ["O", 0.1754, 0.8414, 0.9597], ["Sc", 0.8358, 0.7143, 0.8203], ["Sc", 0.1972, 0.2141, 0.7204], ["Sc", 0.6415, 0.216, 0.7668], ["O", 0.1739, 0.3037, 0.8536], ["Sc", 0.3273, 0.5221, 0.7692], ["O", 0.0102, 0.5438, 0.7513], ["O", 0.3512, 0.6534, 0.958], ["O", 0.9657, 0.8256, 0.8534], ["O", 0.6584, 0.343, 0.6333], ["O", 0.6799, 0.8454, 0.9609], ["O", 0.9953, 0.0129, 0.6329], ["O", 0.3305, 0.6754, 0.6318], ["O", 0.8092, 0.2092, 0.7425], ["O", 0.8012, 0.8449, 0.6822], ["Sc", 0.1867, 0.997, 0.9389], ["O", 0.7566, 0.61, 0.9067], ["Er", 0.1295, 0.6393, 0.7107], ["Sc", 0.1589, 0.1495, 0.6573], ["O", 0.6184, 0.0454, 0.7906], ["Er", 0.6884, 0.7554, 0.763], ["Er", 0.5948, 0.5912, 0.876], ["O", 0.038, 0.5783, 0.8651], ["Sc", 0.73, 0.9968, 0.8831], ["O", 0.1596, 0.1143, 0.8034], ["Er", 0.9944, 0.3425, 0.6626], ["Sc", 0.048, 0.9904, 0.8784], ["Sc", 0.9924, 0.0339, 0.7756], ["Er", 0.5182, 0.8377, 0.9356], ["O", 0.8276, 0.1717, 0.6337], ["O", 0.4988, 0.6826, 0.6797], ["O", 0.4584, 0.0509, 0.748], ["Sc", 0.9316, 0.6692, 0.8799], ["O", 0.4999, 0.506, 0.6333], ["Sc", 0.1411, 0.6608, 0.7844], ["O", 0.6491, 0.8059, 0.9023], ["O", 0.6651, 0.3362, 0.9592], ["O", 0.3239, 0.1808, 0.6327], ["Sc", 0.6665, 0.1892, 0.6585], ["Er", 0.1777, 0.4937, 0.8689], ["Sc", 0.1649, 0.2918, 0.812], ["O", 0.6748, 0.0252, 0.6803], ["O", 0.3633, 0.4156, 0.7985], ["Sc", 0.8324, 0.0033, 0.6563], ["O", 0.4607, 0.4508, 0.9118], ["O", 0.2804, 0.8641, 0.7885], ["Sc", 0.9775, 0.3403, 0.7654], ["O", 0.4867, 0.5718, 0.7386], ["O", 0.9826, 0.6833, 0.6901], ["O", 0.8537, 0.8664, 0.7946], ["O", 0.9883, 0.1522, 0.6836], ["O", 0.1505, 0.4886, 0.7977], ["Er", 0.0235, 0.1987, 0.9342], ["Sc", 0.4911, 0.3322, 0.656], ["Sc", 0.8474, 0.5331, 0.662], ["O", 0.7961, 0.649, 0.9615], ["O", 0.3791, 0.2464, 0.7326], ["O", 0.958, 0.1858, 0.795], ["Er", 0.307, 0.0787, 0.7783]]}, "structure_after_r2scan": {"lattice_angstrom": [[9.567, 5.524, 0.0], [-9.567, 5.524, 0.0], [0.0, 0.0, 47.237]], "sites_fractional": [["Ga", 0.9953, 0.4988, 0.5966], ["Ga", 0.1649, 0.8325, 0.5873], ["Ga", 0.9975, 0.0007, 0.5942], ["Ga", 0.1631, 0.3302, 0.5944], ["Ga", 0.3328, 0.6663, 0.5942], ["Ga", 0.3308, 0.1677, 0.594], ["Ga", 0.4991, 0.4995, 0.5941], ["Ga", 0.664, 0.8328, 0.5947], ["Ga", 0.502, 0.003, 0.5949], ["Ga", 0.6662, 0.3339, 0.5948], ["Ga", 0.8282, 0.6625, 0.5961], ["Ga", 0.8317, 0.1668, 0.5952], ["N", 0.1636, 0.6642, 0.5809], ["N", 0.333, 0.0007, 0.5807], ["N", 0.164, 0.1652, 0.58], ["N", 0.3309, 0.498, 0.5807], ["N", 0.4986, 0.8345, 0.5806], ["N", 0.4991, 0.3328, 0.5805], ["N", 0.6655, 0.6671, 0.5808], ["N", 0.8306, 0.9998, 0.5807], ["N", 0.667, 0.1684, 0.5806], ["N", 0.8321, 0.5004, 0.5809], ["N", 0.996, 0.8312, 0.5812], ["N", 0.9982, 0.3342, 0.5812], ["Ga", 0.166, 0.6639, 0.5388], ["Ga", 0.3355, 0.002, 0.5386], ["Ga", 0.1664, 0.167, 0.5391], ["Ga", 0.3331, 0.4992, 0.5395], ["Ga", 0.5004, 0.8338, 0.5395], ["Ga", 0.5006, 0.3338, 0.5394], ["Ga", 0.6665, 0.6668, 0.5396], ["Ga", 0.8324, 0.0003, 0.5395], ["Ga", 0.6674, 0.1675, 0.5395], ["Ga", 0.8332, 0.4999, 0.5398], ["Ga", 0.9971, 0.8328, 0.5389], ["Ga", 0.9995, 0.3333, 0.5399], ["N", 0.0, 0.5, 0.5254], ["N", 0.1667, 0.8333, 0.5254], ["N", 0.0, 0.0, 0.5254], ["N", 0.1667, 0.3333, 0.5254], ["N", 0.3333, 0.6667, 0.5254], ["N", 0.3333, 0.1667, 0.5254], ["N", 0.5, 0.5, 0.5254], ["N", 0.6667, 0.8333, 0.5254], ["N", 0.5, 0.0, 0.5254], ["N", 0.6667, 0.3333, 0.5254], ["N", 0.8333, 0.6667, 0.5254], ["N", 0.8333, 0.1667, 0.5254], ["Ga", 0.0, 0.5, 0.484], ["Ga", 0.1667, 0.8333, 0.484], ["Ga", 0.0, 0.0, 0.484], ["Ga", 0.1667, 0.3333, 0.484], ["Ga", 0.3333, 0.6667, 0.484], ["Ga", 0.3333, 0.1667, 0.484], ["Ga", 0.5, 0.5, 0.484], ["Ga", 0.6667, 0.8333, 0.484], ["Ga", 0.5, 0.0, 0.484], ["Ga", 0.6667, 0.3333, 0.484], ["Ga", 0.8333, 0.6667, 0.484], ["Ga", 0.8333, 0.1667, 0.484], ["N", 0.1667, 0.6667, 0.4705], ["N", 0.3333, 1.0, 0.4705], ["N", 0.1667, 0.1667, 0.4705], ["N", 0.3333, 0.5, 0.4705], ["N", 0.5, 0.8333, 0.4705], ["N", 0.5, 0.3333, 0.4705], ["N", 0.6667, 0.6667, 0.4705], ["N", 0.8333, 1.0, 0.4705], ["N", 0.6667, 0.1667, 0.4705], ["N", 0.8333, 0.5, 0.4705], ["N", 0.0, 0.8333, 0.4705], ["N", 1.0, 0.3333, 0.4705], ["Ga", 0.1667, 0.6667, 0.429], ["Ga", 0.3333, 1.0, 0.429], ["Ga", 0.1667, 0.1667, 0.429], ["Ga", 0.3333, 0.5, 0.429], ["Ga", 0.5, 0.8333, 0.429], ["Ga", 0.5, 0.3333, 0.429], ["Ga", 0.6667, 0.6667, 0.429], ["Ga", 0.8333, 1.0, 0.429], ["Ga", 0.6667, 0.1667, 0.429], ["Ga", 0.8333, 0.5, 0.429], ["Ga", 0.0, 0.8333, 0.429], ["Ga", 1.0, 0.3333, 0.429], ["N", 0.0, 0.5, 0.4155], ["N", 0.1667, 0.8333, 0.4155], ["N", 0.0, 0.0, 0.4155], ["N", 0.1667, 0.3333, 0.4155], ["N", 0.3333, 0.6667, 0.4155], ["N", 0.3333, 0.1667, 0.4155], ["N", 0.5, 0.5, 0.4155], ["N", 0.6667, 0.8333, 0.4155], ["N", 0.5, 0.0, 0.4155], ["N", 0.6667, 0.3333, 0.4155], ["N", 0.8333, 0.6667, 0.4155], ["N", 0.8333, 0.1667, 0.4155], ["Ga", 0.0, 0.5, 0.3741], ["Ga", 0.1667, 0.8333, 0.3741], ["Ga", 0.0, 0.0, 0.3741], ["Ga", 0.1667, 0.3333, 0.3741], ["Ga", 0.3333, 0.6667, 0.3741], ["Ga", 0.3333, 0.1667, 0.3741], ["Ga", 0.5, 0.5, 0.3741], ["Ga", 0.6667, 0.8333, 0.3741], ["Ga", 0.5, 0.0, 0.3741], ["Ga", 0.6667, 0.3333, 0.3741], ["Ga", 0.8333, 0.6667, 0.3741], ["Ga", 0.8333, 0.1667, 0.3741], ["N", 0.1667, 0.6667, 0.3605], ["N", 0.3333, 1.0, 0.3605], ["N", 0.1667, 0.1667, 0.3605], ["N", 0.3333, 0.5, 0.3605], ["N", 0.5, 0.8333, 0.3605], ["N", 0.5, 0.3333, 0.3605], ["N", 0.6667, 0.6667, 0.3605], ["N", 0.8333, 1.0, 0.3605], ["N", 0.6667, 0.1667, 0.3605], ["N", 0.8333, 0.5, 0.3605], ["N", 0.0, 0.8333, 0.3605], ["N", 1.0, 0.3333, 0.3605], ["H", 0.3333, 1.0, 0.3389], ["H", 0.1667, 0.1667, 0.3389], ["H", 0.3333, 0.5, 0.3389], ["H", 0.5, 0.8333, 0.3389], ["H", 0.6667, 0.6667, 0.3389], ["H", 0.6667, 0.1667, 0.3389], ["H", 0.8333, 0.5, 0.3389], ["H", 0.0, 0.8333, 0.3389], ["H", 1.0, 0.3333, 0.3389], ["Ga", 0.0019, 0.5008, 0.0066], ["Ga", 0.1698, 0.8345, 0.9976], ["Ga", 0.0036, 0.0, 0.9975], ["Ga", 0.1702, 0.331, 0.002], ["Ga", 0.3378, 0.6637, 0.997], ["Ga", 0.3341, 0.1647, 0.9977], ["Ga", 0.5017, 0.5006, 0.0027], ["Ga", 0.67, 0.8335, 0.9991], ["Ga", 0.4986, 0.9964, 0.0008], ["Ga", 0.6649, 0.3325, 0.9992], ["Ga", 0.8309, 0.6675, 0.9986], ["Ga", 0.8366, 0.1672, 0.9989], ["N", 0.1719, 0.6671, 0.0122], ["N", 0.3346, 0.9989, 0.0135], ["N", 0.167, 0.1628, 0.0136], ["N", 0.3333, 0.5006, 0.0143], ["N", 0.5005, 0.8295, 0.013], ["N", 0.5004, 0.3305, 0.0137], ["N", 0.6685, 0.6689, 0.0145], ["N", 0.838, 0.0024, 0.0124], ["N", 0.6699, 0.1678, 0.0127], ["N", 0.8332, 0.5, 0.0129], ["N", 0.0002, 0.8323, 0.0121], ["N", 0.0009, 0.3326, 0.0139], ["Ga", 0.1702, 0.6696, 0.0548], ["Ga", 0.3334, 0.0004, 0.0544], ["Ga", 0.1667, 0.1648, 0.0546], ["Ga", 0.3335, 0.501, 0.0552], ["Ga", 0.5002, 0.8323, 0.0543], ["Ga", 0.4991, 0.3317, 0.0548], ["Ga", 0.6672, 0.6678, 0.0551], ["Ga", 0.8345, 1.0, 0.0541], ["Ga", 0.667, 0.1668, 0.0544], ["Ga", 0.8312, 0.5003, 0.0552], ["Ga", 0.0001, 0.8338, 0.0538], ["Ga", 0.9998, 0.3314, 0.0557], ["N", 0.0, 0.5, 0.0685], ["N", 0.1667, 0.8333, 0.0685], ["N", 0.0, 0.0, 0.0685], ["N", 0.1667, 0.3333, 0.0685], ["N", 0.3333, 0.6667, 0.0685], ["N", 0.3333, 0.1667, 0.0685], ["N", 0.5, 0.5, 0.0685], ["N", 0.6667, 0.8333, 0.0685], ["N", 0.5, 0.0, 0.0685], ["N", 0.6667, 0.3333, 0.0685], ["N", 0.8333, 0.6667, 0.0685], ["N", 0.8333, 0.1667, 0.0685], ["Ga", 0.0, 0.5, 0.11], ["Ga", 0.1667, 0.8333, 0.11], ["Ga", 0.0, 0.0, 0.11], ["Ga", 0.1667, 0.3333, 0.11], ["Ga", 0.3333, 0.6667, 0.11], ["Ga", 0.3333, 0.1667, 0.11], ["Ga", 0.5, 0.5, 0.11], ["Ga", 0.6667, 0.8333, 0.11], ["Ga", 0.5, 0.0, 0.11], ["Ga", 0.6667, 0.3333, 0.11], ["Ga", 0.8333, 0.6667, 0.11], ["Ga", 0.8333, 0.1667, 0.11], ["N", 0.1667, 0.6667, 0.1235], ["N", 0.3333, 1.0, 0.1235], ["N", 0.1667, 0.1667, 0.1235], ["N", 0.3333, 0.5, 0.1235], ["N", 0.5, 0.8333, 0.1235], ["N", 0.5, 0.3333, 0.1235], ["N", 0.6667, 0.6667, 0.1235], ["N", 0.8333, 1.0, 0.1235], ["N", 0.6667, 0.1667, 0.1235], ["N", 0.8333, 0.5, 0.1235], ["N", 0.0, 0.8333, 0.1235], ["N", 1.0, 0.3333, 0.1235], ["Ga", 0.1667, 0.6667, 0.1649], ["Ga", 0.3333, 1.0, 0.1649], ["Ga", 0.1667, 0.1667, 0.1649], ["Ga", 0.3333, 0.5, 0.1649], ["Ga", 0.5, 0.8333, 0.1649], ["Ga", 0.5, 0.3333, 0.1649], ["Ga", 0.6667, 0.6667, 0.1649], ["Ga", 0.8333, 1.0, 0.1649], ["Ga", 0.6667, 0.1667, 0.1649], ["Ga", 0.8333, 0.5, 0.1649], ["Ga", 0.0, 0.8333, 0.1649], ["Ga", 1.0, 0.3333, 0.1649], ["N", 0.0, 0.5, 0.1785], ["N", 0.1667, 0.8333, 0.1785], ["N", 0.0, 0.0, 0.1785], ["N", 0.1667, 0.3333, 0.1785], ["N", 0.3333, 0.6667, 0.1785], ["N", 0.3333, 0.1667, 0.1785], ["N", 0.5, 0.5, 0.1785], ["N", 0.6667, 0.8333, 0.1785], ["N", 0.5, 0.0, 0.1785], ["N", 0.6667, 0.3333, 0.1785], ["N", 0.8333, 0.6667, 0.1785], ["N", 0.8333, 0.1667, 0.1785], ["Ga", 0.0, 0.5, 0.2199], ["Ga", 0.1667, 0.8333, 0.2199], ["Ga", 0.0, 0.0, 0.2199], ["Ga", 0.1667, 0.3333, 0.2199], ["Ga", 0.3333, 0.6667, 0.2199], ["Ga", 0.3333, 0.1667, 0.2199], ["Ga", 0.5, 0.5, 0.2199], ["Ga", 0.6667, 0.8333, 0.2199], ["Ga", 0.5, 0.0, 0.2199], ["Ga", 0.6667, 0.3333, 0.2199], ["Ga", 0.8333, 0.6667, 0.2199], ["Ga", 0.8333, 0.1667, 0.2199], ["N", 0.1667, 0.6667, 0.2335], ["N", 0.3333, 1.0, 0.2335], ["N", 0.1667, 0.1667, 0.2335], ["N", 0.3333, 0.5, 0.2335], ["N", 0.5, 0.8333, 0.2335], ["N", 0.5, 0.3333, 0.2335], ["N", 0.6667, 0.6667, 0.2335], ["N", 0.8333, 1.0, 0.2335], ["N", 0.6667, 0.1667, 0.2335], ["N", 0.8333, 0.5, 0.2335], ["N", 0.0, 0.8333, 0.2335], ["N", 1.0, 0.3333, 0.2335], ["H", 0.3333, 1.0, 0.2551], ["H", 0.1667, 0.1667, 0.2551], ["H", 0.3333, 0.5, 0.2551], ["H", 0.5, 0.8333, 0.2551], ["H", 0.6667, 0.6667, 0.2551], ["H", 0.6667, 0.1667, 0.2551], ["H", 0.8333, 0.5, 0.2551], ["H", 0.0, 0.8333, 0.2551], ["H", 1.0, 0.3333, 0.2551], ["O", 0.1117, 0.9939, 0.7461], ["Sc", 0.5306, 0.3959, 0.7202], ["Sc", 0.5158, 0.3885, 0.8135], ["O", 0.1567, 0.3212, 0.6336], ["O", 0.2774, 0.6472, 0.7483], ["O", 0.3361, 0.8091, 0.6972], ["O", 0.8471, 0.9333, 0.7403], ["O", 0.1384, 0.3013, 0.7506], ["O", 0.385, 0.6113, 0.8623], ["O", 0.6553, 0.3595, 0.7436], ["O", 0.8261, 0.3432, 0.6799], ["Sc", 0.5162, 0.7392, 0.8308], ["O", 0.2172, 0.1006, 0.8986], ["Sc", 0.6682, 0.6673, 0.6594], ["O", 0.3237, 0.314, 0.6823], ["O", 0.1788, 0.3713, 0.9078], ["O", 0.9153, 0.0291, 0.8988], ["O", 0.6402, 0.4902, 0.6817], ["O", 0.9437, 0.5981, 0.8031], ["Sc", 0.3084, 0.2927, 0.8832], ["Er", 0.4762, 0.8396, 0.6589], ["O", 0.6747, 0.5433, 0.79], ["O", 0.5229, 0.9963, 0.9623], ["O", 0.9837, 0.4956, 0.6351], ["Er", 0.8221, 0.8105, 0.9299], ["Sc", 0.7616, 0.1101, 0.8164], ["O", 0.162, 0.0207, 0.6911], ["Sc", 0.867, 0.4209, 0.8345], ["O", 0.174, 0.4909, 0.6884], ["Sc", 0.8121, 0.5191, 0.7636], ["O", 0.4933, 0.4927, 0.9645], ["O", 0.7697, 0.5173, 0.8509], ["O", 0.4621, 0.3677, 0.8558], ["Sc", 0.7414, 0.0109, 0.7217], ["O", 0.4666, 0.6953, 0.7899], ["O", 0.8119, 0.6488, 0.6346], ["Er", 0.3245, 0.4925, 0.6579], ["Sc", 0.6322, 0.4803, 0.9401], ["O", 0.8495, 0.1887, 0.9589], ["O", 0.8256, 0.2306, 0.8514], ["O", 0.8142, 0.6685, 0.7408], ["O", 0.7995, 0.3044, 0.7953], ["O", 0.5719, 0.8383, 0.7381], ["O", 0.6611, 0.9351, 0.8433], ["Er", 0.9525, 0.8382, 0.7118], ["O", 0.1673, 0.3293, 0.9635], ["O", 0.6356, 0.6614, 0.8355], ["O", 0.511, 0.1856, 0.6826], ["O", 0.488, 0.2155, 0.7949], ["Sc", 0.4403, 0.8577, 0.7695], ["O", 0.0065, 0.0027, 0.9567], ["Er", 0.354, 0.027, 0.7067], ["O", 0.0133, 0.8364, 0.9077], ["Sc", 0.667, 0.1621, 0.9436], ["Sc", 0.3292, 0.4672, 0.9409], ["O", 0.663, 0.8317, 0.6341], ["O", 0.6332, 0.0449, 0.9103], ["O", 0.5109, 0.0132, 0.6333], ["Sc", 0.4244, 0.6793, 0.7175], ["O", 0.3172, 0.1475, 0.9599], ["O", 0.172, 0.8345, 0.9598], ["Sc", 0.8217, 0.685, 0.82], ["Sc", 0.1815, 0.1888, 0.7201], ["Sc", 0.6225, 0.1874, 0.7675], ["O", 0.16, 0.2768, 0.8539], ["Sc", 0.3137, 0.4948, 0.7698], ["O", 0.9957, 0.5144, 0.7513], ["O", 0.3556, 0.6528, 0.9573], ["O", 0.9533, 0.8024, 0.8533], ["O", 0.6588, 0.3305, 0.6339], ["O", 0.6832, 0.8428, 0.9603], ["O", 0.9951, 0.0061, 0.6327], ["O", 0.3358, 0.6661, 0.6325], ["O", 0.79, 0.1778, 0.7442], ["O", 0.8043, 0.8346, 0.6825], ["Sc", 0.1792, 0.9866, 0.9382], ["O", 0.7493, 0.601, 0.9062], ["Er", 0.123, 0.6202, 0.7115], ["Sc", 0.1591, 0.1381, 0.6575], ["O", 0.5959, 0.0119, 0.7909], ["Er", 0.6746, 0.7236, 0.7625], ["Er", 0.584, 0.5744, 0.8763], ["O", 0.0196, 0.541, 0.8656], ["Sc", 0.7324, 0.0006, 0.8809], ["O", 0.1455, 0.0835, 0.8027], ["Er", 0.9964, 0.3335, 0.6624], ["Sc", 0.0409, 0.9726, 0.8776], ["Sc", 0.9748, 0.0029, 0.7758], ["Er", 0.5256, 0.8356, 0.9348], ["O", 0.8286, 0.1635, 0.6346], ["O", 0.4968, 0.6683, 0.6798], ["O", 0.4445, 0.0242, 0.7474], ["Sc", 0.9219, 0.6482, 0.8797], ["O", 0.4989, 0.4959, 0.6334], ["Sc", 0.1222, 0.6291, 0.7847], ["O", 0.645, 0.7965, 0.902], ["O", 0.664, 0.3327, 0.9591], ["O", 0.3247, 0.1729, 0.6325], ["Sc", 0.6658, 0.1771, 0.6599], ["Er", 0.1689, 0.4683, 0.868], ["Sc", 0.15, 0.2602, 0.812], ["O", 0.6729, 0.0114, 0.6811], ["O", 0.3477, 0.3864, 0.7988], ["Sc", 0.8342, 0.994, 0.6572], ["O", 0.4543, 0.4377, 0.9119], ["O", 0.2579, 0.8364, 0.7863], ["Sc", 0.9618, 0.3108, 0.7658], ["O", 0.4713, 0.5394, 0.7386], ["O", 0.9803, 0.6686, 0.6914], ["O", 0.8332, 0.8358, 0.7946], ["O", 0.0002, 0.1486, 0.6827], ["O", 0.1342, 0.4576, 0.7983], ["Er", 0.0167, 0.1872, 0.9339], ["Sc", 0.4915, 0.3216, 0.6559], ["Sc", 0.8462, 0.521, 0.6627], ["O", 0.7928, 0.6477, 0.9609], ["O", 0.3609, 0.2119, 0.7331], ["O", 0.9434, 0.1555, 0.7954], ["Er", 0.2912, 0.0532, 0.7765]]}, "definitions": "The barrier for holes is the channel's valence edge less the insulator's, and that for electrons is the insulator's conduction edge less the channel's. By our own rule, the glass's valence edge passes over one filled level for every 20 anions, which in oxides usually puts it 0.2 to 0.7 eV under the highest, and with nitrogen can put it further. Its conduction edge passes over up to as many empty levels that are spread over fewer than ten atoms.", "run_times": ["r²SCAN and HSE06 on the channel's crystal in our DFT code (4 atoms): 11 s on 16 vCPUs (Intel Xeon).", "melt, quench and vibrations of the glass with PET-MAD, 6 runs (100 atoms): 2,202 to 2,689 s each on 4 vCPUs (AMD EPYC).", "r²SCAN relaxation of the glass in our DFT code, 6 runs (100 atoms): 95 to 447 s each on 16 vCPUs (AMD EPYC, Intel Xeon).", "levels of the glass in our DFT code, once with HSE06 and twice with dielectric-dependent PBE0, 6 runs (100 atoms): 239 to 318 s each on 16 vCPUs (AMD EPYC).", "melt and quench of the insulator on the channel with PET-MAD, 10 runs (287 atoms): 1,365 to 4,571 s each on 16 vCPUs (AMD EPYC).", "r²SCAN relaxation of the stack in our DFT code, 10 runs (377 atoms): 403 to 1,712 s each on 16 vCPUs (AMD EPYC, Intel Xeon)."]}